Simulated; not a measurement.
{"material": "P4₂/mnm CoGa₃(100) on P6₂22 NbSi₂(10-10)", "family": "joints between two conductors", "design": {"substrate": "NbSi2", "film": "CoGa3", "fit": 1}, "method": "One abrupt interface between two stoichiometric slabs in vacuum, at 0 K, with the film strained to the substrate. Indices are on the axes of each space group's standard setting. Each crystal was relaxed beforehand in r²SCAN+rVV10 in VASP. The learned potential PET-MAD ranked its faces and endings, and with D3 chose the arrangement, and but for magnetic metals and some other magnets set the film's thinning and inner displacements and each slab's far face, which DFT holds as they are. r²SCAN+rVV10 in our DFT code (PAW, 480 eV, dipole correction) relaxed up to 6 Å on each side of the interface, and the same atoms of each slab alone, for up to three pairs of endings. The values are those of the pair with the highest work of separation less the cost of its two cuts, which is the potential's less what the bare slabs gain in DFT.", "check_against_measurements": {"summary": "The works were compared with published values for 30 pairs. The 6 pairs of solid elements, whose values rest on estimated surface energies, were 0.27 J/m² off (root mean square), but the 24 of a metal on a carbide, nitride or boride, mostly measured as liquid drops and then raised by 28% (the median by which the solid metals' calculated surface energies exceed their liquids' measured surface tensions), were 1.3 J/m² too high on average, and their differences hardly beat predicting none (1.15 against 1.26 J/m²). The work functions of 41 faces, nearly all of elements, were 0.31 eV off, and 0.11 eV too low on average. Works between other compounds, and the distance, are unchecked. About a fifth of the library was added after this comparison: most of its magnets, ordered alloys and semimetals, every crystal of over 24 atoms, and those with Pr, Nd or a noble gas.", "properties": {"work of separation": {"bar": "missed, with an error in a change of 1.18 J/m², against a bar of 0.45 and 1.44 for predicting no change", "least_change_taken_as_resolved": "1.45 J/m²"}, "contact potential": {"bar": "missed, with an error in a change of 0.41 eV, against a bar of 0.30 and 0.82 for predicting no change", "least_change_taken_as_resolved": "0.45 eV"}}}, "warnings": ["Nothing tests how far the two crystals would react in time, or whether this interface could be grown. Other faces, endings or oxygen contents can give very different values."], "caution": "Some of these results are doubtful; see the notes after them.", "substrate": {"formula": "NbSi2", "space_group": "P6_222", "lattice_lengths_A": [4.785, 4.785, 6.576], "face": "(10-10)", "cells_in_the_ending": 1, "outer_planes_before_relaxing": "Nb, Si₂ at 0.7 Å, Si at 1.3 Å, Nb₂ at 2.1 Å", "on_the_relaxed_bare_face": "each element's outermost atom lies at a depth of 0.0 Å for Nb and 0.5 Å for Si", "bare_work_function_eV": 3.61}, "film": {"formula": "CoGa3", "space_group": "P4_2/mnm", "lattice_lengths_A": [6.161, 6.161, 6.355], "face": "(100)", "cells_in_the_ending": 1, "outer_planes_before_relaxing": "CoGa₂, CoGa₂ at 1.2 Å, Ga₂ at 2.1 Å", "on_the_relaxed_bare_face": "each element's outermost atom lies at a depth of 0.0 Å for Ga and 0.1 Å for Co", "note": "The lattice lengths are the unstrained crystal's, and the bare levels the strained film's.", "bare_work_function_eV": 4.24}, "fit": "3 cells of CoGa₃(100) on 4 of NbSi₂(10-10), with [001] along [0001], in 125.8 Å² and 204 atoms; the film is strained by +3.5% and +3.5% in the plane and −2.4% along its normal", "values": {"work_of_separation_J_per_m2": 2.96, "shortest_distance_across_A": 2.2, "contact_potential_eV": 0.63}, "standard_errors": {"work_of_separation_J_per_m2": 0.03, "contact_potential_eV": 0.13, "shortest_distance_across_A": 0.05}, "definitions": {"work_of_separation_J_per_m2": "The energy to part the interface into two relaxed slabs, with the film still strained.", "shortest_distance_across_A": "The shortest distance between an atom of the substrate and one of the film.", "contact_potential_eV": "The film's work function less the substrate's, on the bare faces that join.", "standard_errors": "Rough allowances for tied endings, a field in a slab, charge in r²SCAN's bands or a semimetal's gap on the k-mesh. They aren't statistical, and leave out the method's own error."}, "search": ["the learned potential PET-MAD, with D3's dispersion, relaxed 72 placings of 9 pairs of endings, and has a work of separation of 3.23 J/m² for this one", "NbSi₂ ends, before relaxing and in one cell of its face, in Nb, Si₂ at 0.7 Å, Si at 1.3 Å, Nb₂ at 2.1 Å", "CoGa₃ ends, before relaxing and in one cell of its face, in CoGa₂, CoGa₂ at 1.2 Å, Ga₂ at 2.1 Å"], "other_endings": ["in the same DFT with CoGa₃ ending in Ga, CoGa₂ at 0.9 Å, CoGa₂ at 2.1 Å (the cut goes through a plane of Ga₂, and leaves it partly filled, with Ga), which ranks 0.11 J/m² behind: contact potential +0.90 eV and work of separation 2.90 J/m², with a bare work function of 4.51 eV for CoGa₃ and Co–Si nearest across (its joined cell's furthest atom, of Ga, moved 3.20 Å; less sure, for a rearranged joined cell, a rearranged bare slab and the start of a reaction or of mixing)", "in the same DFT with CoGa₃ ending in Ga₂, CoGa₂ at 0.9 Å, CoGa₂ at 2.1 Å, which ranks 0.21 J/m² behind: contact potential +0.75 eV and work of separation 2.70 J/m², with a bare work function of 4.36 eV for CoGa₃ and Co–Si nearest across (its joined cell's furthest atom, of Ga, moved 2.60 Å; less sure, for a rearranged joined cell and a rearranged bare slab)", "another pair of endings ties with the first, in this ranking or in the potential's alone, so its values could have come first"], "bonding": "shortest distance across 2.20 Å (Co–Si, the film's atom first); contacts within 1.17 times their covalent radii and 0.7 Å of both atoms' shortest: Co–Si 5.6 per nm² at 2.20–2.49 Å, Ga–Si 6.4 per nm² at 2.46–2.65 Å, Co–Nb 3.2 per nm² at 2.46–3.00 Å, Ga–Nb 15.1 per nm² at 2.65–3.14 Å", "structure": {"cell_A": [[0.0, 6.576, 0.0], [-19.138, 0.0, 0.0], [0.0, 0.0, 38.4]], "symbols": "Si Si Si Nb Nb Si Si Si Nb Si Si Si Nb Nb Si Si Si Nb Si Si Si Nb Nb Si Si Si Nb Si Si Si Nb Nb Si Si Si Nb Si Si Si Nb Nb Si Si Si Nb Si Si Si Nb Nb Si Si Si Nb Si Si Si Nb Nb Si Si Si Nb Si Si Si Nb Nb Si Si Si Nb Si Si Si Nb Nb Si Si Si Nb Si Si Si Nb Nb Si Si Si Nb Si Si Si Nb Nb Si Si Si Nb Si Si Si Nb Nb Si Si Si Nb Ga Ga Ga Ga Co Co Ga Ga Ga Ga Ga Ga Co Co Ga Ga Ga Ga Ga Ga Co Co Ga Ga Ga Ga Ga Ga Co Co Ga Ga Ga Ga Ga Ga Co Co Ga Ga Ga Ga Ga Ga Co Co Ga Ga Ga Ga Ga Ga Co Co Ga Ga Ga Ga Ga Ga Co Co Ga Ga Ga Ga Ga Ga Co Co Ga Ga Ga Ga Ga Ga Co Co Ga Ga Ga Ga Ga Ga Co Co Ga Ga Ga Ga Ga Ga Co Co Ga Ga", "substrate_atoms": 108, "positions_from_the_learned_potential_A": [[-13.32, 0.24, 7.44], [-10.61, 4.14, 7.45], [-11.96, 2.19, 7.85], [-10.81, 6.55, 8.56], [-13.11, 4.4, 8.56], [-9.57, 2.19, 9.17], [-10.7, 4.41, 10.0], [-13.22, 6.55, 10.0], [-11.96, 2.19, 10.62], [-10.71, 0.02, 11.27], [-13.21, 4.37, 11.27], [-14.35, 2.19, 11.89], [-13.16, 0.0, 12.67], [-10.77, 4.38, 12.67], [-11.96, 2.18, 13.42], [-13.1, 4.37, 14.07], [-10.84, 6.55, 14.08], [-9.57, 2.16, 14.7], [-13.14, 6.54, 15.44], [-10.82, 4.33, 15.37], [-11.97, 2.1, 15.99], [-10.76, 6.48, 16.76], [-13.15, 4.3, 16.76], [-9.57, 2.1, 17.48], [-10.82, 4.11, 18.08], [-12.45, 5.94, 18.67], [-11.97, 1.88, 18.73], [-8.53, 0.24, 7.44], [-5.82, 4.14, 7.45], [-7.17, 2.19, 7.85], [-6.02, 6.55, 8.56], [-8.33, 4.4, 8.56], [-4.78, 2.19, 9.17], [-5.91, 4.41, 10.0], [-8.44, 6.55, 10.0], [-7.18, 2.19, 10.62], [-5.93, 0.02, 11.27], [-8.43, 4.37, 11.27], [-9.57, 2.19, 11.89], [-8.37, 0.0, 12.67], [-5.98, 4.38, 12.67], [-7.17, 2.18, 13.41], [-8.31, 4.37, 14.08], [-6.04, 6.57, 14.11], [-4.78, 2.2, 14.7], [-8.31, 6.53, 15.4], [-6.03, 4.38, 15.4], [-7.17, 2.15, 15.96], [-5.99, 6.56, 16.84], [-8.35, 4.31, 16.8], [-4.79, 2.2, 17.51], [-5.88, 4.28, 18.16], [-8.46, 6.54, 18.16], [-7.16, 2.12, 18.64], [-3.75, 0.24, 7.44], [-1.04, 4.14, 7.45], [-2.39, 2.19, 7.85], [-1.24, 6.55, 8.56], [-3.54, 4.4, 8.56], [-19.13, 2.19, 9.17], [-1.13, 4.41, 10.0], [-3.66, 6.55, 10.0], [-2.39, 2.19, 10.62], [-1.14, 0.02, 11.27], [-3.64, 4.37, 11.27], [-4.78, 2.19, 11.89], [-3.59, 0.0, 12.67], [-1.2, 4.38, 12.67], [-2.4, 2.21, 13.41], [-3.53, 4.4, 14.08], [-1.25, 0.03, 14.06], [-0.0, 2.22, 14.72], [-3.53, 0.04, 15.4], [-1.24, 4.45, 15.35], [-2.39, 2.26, 16.0], [-1.16, 0.12, 16.76], [-3.57, 4.43, 16.76], [-0.01, 2.31, 17.72], [-1.18, 4.46, 17.94], [-3.49, 0.2, 18.09], [-2.48, 2.47, 18.75], [-18.1, 0.24, 7.44], [-15.39, 4.14, 7.45], [-16.74, 2.19, 7.85], [-15.59, 6.55, 8.56], [-17.9, 4.4, 8.56], [-14.35, 2.19, 9.17], [-15.48, 4.41, 10.0], [-18.01, 6.55, 10.0], [-16.75, 2.19, 10.62], [-15.5, 0.02, 11.27], [-18.0, 4.37, 11.27], [-19.14, 2.19, 11.89], [-17.94, 0.0, 12.67], [-15.55, 4.38, 12.67], [-16.75, 2.19, 13.42], [-17.89, 4.4, 14.09], [-15.61, 0.01, 14.07], [-14.36, 2.17, 14.72], [-17.88, 0.03, 15.38], [-15.61, 4.41, 15.32], [-16.76, 2.2, 16.03], [-15.6, 0.01, 16.78], [-17.93, 4.42, 16.77], [-14.32, 2.13, 17.49], [-15.57, 4.23, 17.81], [-17.97, 0.14, 18.09], [-16.7, 2.23, 18.87], [-12.76, 5.74, 30.73], [-12.49, 1.86, 30.96], [-10.34, 0.46, 29.88], [-10.41, 4.06, 29.89], [-14.89, 5.54, 29.72], [-11.6, 2.27, 28.71], [-13.58, 3.73, 28.96], [-13.69, 0.7, 28.68], [-9.43, 2.33, 27.8], [-9.43, 5.52, 27.71], [-11.62, 0.72, 26.88], [-11.7, 3.87, 26.89], [-13.64, 2.28, 26.86], [-10.48, 5.57, 25.69], [-14.86, 3.97, 25.67], [-14.86, 0.58, 25.68], [-12.65, 5.57, 24.76], [-12.65, 2.28, 24.77], [-10.49, 0.54, 23.87], [-10.5, 4.1, 23.86], [-14.83, 5.56, 23.84], [-11.63, 2.35, 22.78], [-13.59, 3.9, 22.68], [-13.72, 0.76, 22.75], [-9.32, 2.36, 22.37], [-9.36, 5.63, 21.75], [-11.7, 0.53, 21.12], [-11.4, 3.71, 20.74], [-13.54, 2.29, 20.96], [-10.31, 5.73, 19.64], [-14.04, 4.22, 19.72], [-14.51, 0.55, 19.56], [-19.14, 5.74, 30.73], [-18.87, 1.86, 30.96], [-16.72, 0.46, 29.88], [-16.78, 4.06, 29.89], [-2.13, 5.54, 29.72], [-17.98, 2.27, 28.71], [-0.82, 3.73, 28.96], [-0.93, 0.7, 28.68], [-15.81, 2.33, 27.8], [-15.81, 5.52, 27.71], [-17.99, 0.72, 26.88], [-18.08, 3.87, 26.89], [-0.88, 2.28, 26.86], [-16.86, 5.57, 25.69], [-2.1, 3.97, 25.67], [-2.1, 0.58, 25.68], [-19.03, 5.57, 24.76], [-19.03, 2.28, 24.77], [-16.82, 0.53, 23.8], [-16.81, 4.0, 23.79], [-2.1, 5.55, 23.81], [-17.98, 2.25, 22.7], [-0.79, 3.85, 22.74], [-0.89, 0.66, 22.67], [-15.82, 2.28, 21.65], [-15.76, 5.53, 21.67], [-17.98, 0.59, 20.81], [-18.0, 3.9, 20.71], [-0.78, 2.24, 20.95], [-16.51, 5.51, 19.45], [-1.65, 4.45, 20.34], [-1.3, 0.23, 19.64], [-6.38, 5.74, 30.73], [-6.11, 1.86, 30.96], [-3.96, 0.46, 29.88], [-4.03, 4.06, 29.89], [-8.51, 5.54, 29.72], [-5.22, 2.27, 28.71], [-7.2, 3.73, 28.96], [-7.31, 0.7, 28.68], [-3.06, 2.33, 27.8], [-3.05, 5.52, 27.71], [-5.24, 0.72, 26.88], [-5.32, 3.87, 26.89], [-7.26, 2.28, 26.86], [-4.1, 5.57, 25.69], [-8.48, 3.97, 25.67], [-8.48, 0.58, 25.68], [-6.27, 5.57, 24.76], [-6.27, 2.28, 24.77], [-4.06, 0.57, 23.82], [-4.05, 3.96, 23.81], [-8.43, 5.58, 23.86], [-5.25, 2.25, 22.68], [-7.11, 3.96, 22.71], [-7.11, 0.61, 22.68], [-3.13, 2.13, 21.52], [-3.53, 5.6, 21.69], [-5.56, 0.58, 20.36], [-5.29, 3.44, 20.55], [-7.39, 2.3, 21.08], [-4.34, 5.3, 19.48], [-8.41, 4.19, 19.72], [-9.4, 1.39, 19.99]], "relaxed_positions_A": [[-13.32, 0.24, 7.44], [-10.61, 4.14, 7.45], [-11.96, 2.19, 7.85], [-10.81, 6.55, 8.56], [-13.11, 4.4, 8.56], [-9.57, 2.19, 9.17], [-10.7, 4.41, 10.0], [-13.22, 6.55, 10.0], [-11.96, 2.19, 10.62], [-10.71, 0.02, 11.27], [-13.21, 4.37, 11.27], [-14.35, 2.19, 11.89], [-13.16, 0.0, 12.67], [-10.77, 4.38, 12.67], [-11.96, 2.18, 13.4], [-13.1, 4.37, 14.09], [-10.84, 6.55, 14.09], [-9.57, 2.15, 14.71], [-13.14, 6.54, 15.46], [-10.82, 4.33, 15.39], [-11.96, 2.1, 16.0], [-10.75, 6.5, 16.81], [-13.14, 4.29, 16.8], [-9.58, 2.11, 17.5], [-10.83, 4.13, 18.13], [-12.44, 5.95, 18.74], [-12.01, 1.9, 18.77], [-8.53, 0.24, 7.44], [-5.82, 4.14, 7.45], [-7.17, 2.19, 7.85], [-6.02, 6.55, 8.56], [-8.33, 4.4, 8.56], [-4.78, 2.19, 9.17], [-5.91, 4.41, 10.0], [-8.44, 6.55, 10.0], [-7.18, 2.19, 10.62], [-5.93, 0.02, 11.27], [-8.43, 4.37, 11.27], [-9.57, 2.19, 11.89], [-8.37, 0.0, 12.67], [-5.98, 4.38, 12.67], [-7.17, 2.18, 13.4], [-8.32, 4.37, 14.09], [-6.03, 6.56, 14.12], [-4.78, 2.2, 14.71], [-8.31, 6.53, 15.42], [-6.03, 4.38, 15.42], [-7.17, 2.16, 15.97], [-5.99, 6.55, 16.9], [-8.35, 4.32, 16.87], [-4.78, 2.2, 17.5], [-5.85, 4.28, 18.2], [-8.46, 6.54, 18.19], [-7.16, 2.14, 18.68], [-3.75, 0.24, 7.44], [-1.04, 4.14, 7.45], [-2.39, 2.19, 7.85], [-1.24, 6.55, 8.56], [-3.54, 4.4, 8.56], [-19.13, 2.19, 9.17], [-1.13, 4.41, 10.0], [-3.66, 6.55, 10.0], [-2.39, 2.19, 10.62], [-1.14, 0.02, 11.27], [-3.64, 4.37, 11.27], [-4.78, 2.19, 11.89], [-3.59, 0.0, 12.67], [-1.2, 4.38, 12.67], [-2.39, 2.2, 13.4], [-3.53, 4.4, 14.09], [-1.24, 0.03, 14.07], [-0.0, 2.22, 14.75], [-3.52, 0.04, 15.4], [-1.24, 4.43, 15.38], [-2.39, 2.25, 16.0], [-1.16, 0.11, 16.8], [-3.57, 4.42, 16.8], [-0.03, 2.28, 17.77], [-1.19, 4.44, 17.99], [-3.5, 0.18, 18.09], [-2.5, 2.45, 18.78], [-18.1, 0.24, 7.44], [-15.39, 4.14, 7.45], [-16.74, 2.19, 7.85], [-15.59, 6.55, 8.56], [-17.9, 4.4, 8.56], [-14.35, 2.19, 9.17], [-15.48, 4.41, 10.0], [-18.01, 6.55, 10.0], [-16.75, 2.19, 10.62], [-15.5, 0.02, 11.27], [-18.0, 4.37, 11.27], [-19.14, 2.19, 11.89], [-17.94, 0.0, 12.67], [-15.55, 4.38, 12.67], [-16.75, 2.2, 13.42], [-17.88, 4.4, 14.11], [-15.61, 0.0, 14.1], [-14.35, 2.18, 14.72], [-17.89, 0.04, 15.41], [-15.6, 4.39, 15.36], [-16.76, 2.21, 16.03], [-15.62, 0.02, 16.83], [-17.91, 4.41, 16.83], [-14.35, 2.17, 17.47], [-15.55, 4.27, 17.92], [-17.98, 0.13, 18.14], [-16.74, 2.25, 18.87], [-12.74, 5.78, 30.8], [-12.48, 1.91, 31.03], [-10.32, 0.5, 29.95], [-10.39, 4.1, 29.96], [-14.87, 5.58, 29.8], [-11.58, 2.31, 28.78], [-13.56, 3.78, 29.04], [-13.67, 0.75, 28.75], [-9.42, 2.38, 27.87], [-9.41, 5.56, 27.78], [-11.6, 0.77, 26.95], [-11.68, 3.91, 26.97], [-13.62, 2.32, 26.94], [-10.46, 5.61, 25.76], [-14.84, 4.02, 25.75], [-14.84, 0.63, 25.75], [-12.64, 5.62, 24.84], [-12.63, 2.32, 24.84], [-10.5, 0.55, 23.9], [-10.48, 4.15, 23.93], [-14.81, 5.61, 23.89], [-11.62, 2.43, 22.83], [-13.59, 3.92, 22.74], [-13.74, 0.83, 22.82], [-9.29, 2.39, 22.48], [-9.38, 5.65, 21.81], [-11.65, 0.56, 21.22], [-11.39, 3.72, 20.78], [-13.5, 2.3, 20.99], [-10.29, 5.75, 19.67], [-13.99, 4.31, 19.82], [-14.54, 0.62, 19.58], [-19.12, 5.78, 30.8], [-18.85, 1.91, 31.03], [-16.7, 0.5, 29.95], [-16.77, 4.1, 29.96], [-2.11, 5.58, 29.8], [-17.96, 2.31, 28.78], [-0.8, 3.78, 29.04], [-0.91, 0.75, 28.75], [-15.8, 2.38, 27.87], [-15.79, 5.56, 27.78], [-17.98, 0.77, 26.95], [-18.06, 3.91, 26.97], [-0.86, 2.32, 26.94], [-16.84, 5.61, 25.76], [-2.08, 4.02, 25.75], [-2.08, 0.63, 25.75], [-19.01, 5.62, 24.84], [-19.01, 2.32, 24.84], [-16.8, 0.58, 23.84], [-16.78, 4.01, 23.85], [-2.08, 5.6, 23.85], [-17.99, 2.29, 22.76], [-0.76, 3.9, 22.76], [-0.87, 0.73, 22.72], [-15.82, 2.34, 21.62], [-15.72, 5.55, 21.72], [-17.94, 0.64, 20.88], [-18.01, 3.93, 20.72], [-0.82, 2.28, 20.94], [-16.51, 5.58, 19.53], [-1.77, 4.48, 20.38], [-1.24, 0.24, 19.69], [-6.36, 5.78, 30.8], [-6.1, 1.91, 31.03], [-3.94, 0.5, 29.95], [-4.01, 4.1, 29.96], [-8.49, 5.58, 29.8], [-5.2, 2.31, 28.78], [-7.18, 3.78, 29.04], [-7.29, 0.75, 28.75], [-3.04, 2.38, 27.87], [-3.03, 5.56, 27.78], [-5.22, 0.77, 26.95], [-5.3, 3.91, 26.97], [-7.24, 2.32, 26.94], [-4.08, 5.61, 25.76], [-8.46, 4.02, 25.75], [-8.46, 0.63, 25.75], [-6.26, 5.62, 24.84], [-6.25, 2.32, 24.84], [-4.03, 0.62, 23.88], [-4.03, 3.98, 23.91], [-8.4, 5.61, 23.91], [-5.24, 2.32, 22.76], [-7.09, 3.99, 22.76], [-7.09, 0.66, 22.77], [-3.12, 2.17, 21.63], [-3.65, 5.59, 21.76], [-5.58, 0.58, 20.39], [-5.25, 3.39, 20.55], [-7.37, 2.31, 21.12], [-4.33, 5.32, 19.53], [-8.41, 4.19, 19.81], [-9.41, 1.43, 20.06]], "largest_force_eV_per_A": 0.036}, "notes_on_the_results": {"warnings": ["The joined cell has rearranged, moving an atom of Ga in CoGa₃ by 1.3 Å, and another search could end elsewhere.", "The crystals have begun to react or mix, and the values include that. These atoms have lost at least half of their shortest bonds to their own crystal, and are bonded to the other: 1 Ga of CoGa₃ (from Co to Nb)."]}, "run_times": ["structure search with the learned potential PET-MAD and D3 (204 atoms): 747 s on 16 vCPUs (AMD EPYC).", "r²SCAN+rVV10 relaxation of a slab in our DFT code, 7 runs (96 to 204 atoms): 160 to 1,740 s each on 16 vCPUs (AMD EPYC, Intel Xeon).", "r²SCAN+rVV10 single point of a slab in our DFT code, 3 runs (204 atoms): 290 to 378 s each on 60 vCPUs (AMD EPYC, Intel Xeon).", "r²SCAN+rVV10 single point of a slab in our DFT code, 4 runs (96 to 108 atoms): 154 to 388 s each on 16 vCPUs (AMD EPYC, Intel Xeon)."]}